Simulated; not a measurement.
{"formula": "C13H11BrO5", "space_group": "P-1", "property": "Bader charges", "method": {"name": "r²SCAN+rVV10, with Bader's analysis of the density", "program": "our DFT code", "known_error": "In our tests on over 100 crystals, our DFT code's and VASP's mean charges of an element differed by 0.01 e in the median, and by about 0.3 e at most, in perchlorates, where our DFT code's match a calculation with all the electrons."}, "notes": ["Sites are numbered by element in the order of the structure's list, and are given only where an element's atoms differ by 0.05 e or more.", "A Bader charge is not an oxidation state: in a salt it's usually smaller, and in an alloy it also counts how the atoms share the space.", "Our own script averages the atoms' charges, and gives any maximum of the density on a bond between two like atoms of a non-metal or metalloid to those atoms.", "The remaining notes are on the crystal's structure and ground state.", "In a crystal of molecules, the gap in r²SCAN+rVV10 was typically 35 to 45% narrower than by G₀W₀ in our tests."], "values": {"mean_charges_e": {"C": 0.39, "H": 0.09, "O": -1.18, "Br": -0.07}, "charges_of_unlike_sites_e": {"C1": 0.5, "C2": 0.02, "C3": 0.5, "C4": 0.02, "C5": 1.67, "C6": -0.11, "C7": 0.39, "C8": 0.01, "C9": -0.02, "C10": 0.01, "C11": 0.41, "C12": 1.63, "C13": -0.02, "H1": 0.13, "H2": 0.09, "H3": 0.07, "H4": 0.09, "H5": 0.08, "H6": 0.06, "H7": 0.07, "H8": 0.09, "H9": 0.05, "H10": 0.1, "H11": 0.12, "O1": -1.14, "O2": -1.16, "O3": -1.22, "O4": -1.23, "O5": -1.16}, "mean_basin_volumes_Å3": {"C": 9.1, "H": 5.9, "O": 15.2, "Br": 36.8}}, "structure": {"cell": {"a": 6.118, "b": 9.488, "c": 10.783, "alpha": 102.82, "beta": 101.62, "gamma": 92.85}, "sites": [["C", "2i", -0.007, 0.0155, 0.3357], ["C", "2i", 0.0172, 0.5085, 0.2289], ["C", "2i", 0.0319, 0.7661, 0.3096], ["C", "2i", 0.0733, 0.372, 0.7081], ["C", "2i", 0.1429, 0.9914, 0.8015], ["C", "2i", 0.2141, 0.5286, 0.186], ["C", "2i", 0.2115, 0.8737, 0.972], ["C", "2i", 0.2384, 0.7857, 0.2745], ["C", "2i", 0.2411, 0.0446, 0.3476], ["C", "2i", 0.3286, 0.6646, 0.2106], ["C", "2i", 0.3361, 0.6429, 0.5699], ["C", "2i", 0.3415, 0.1956, 0.3932], ["C", "2i", 0.3547, 0.9296, 0.3135], ["H", "2i", 0.0657, 0.8991, 0.5968], ["H", "2i", 0.0644, 0.5997, 0.7863], ["H", "2i", 0.136, 0.7799, 0.9956], ["H", "2i", 0.2243, 0.3845, 0.6722], ["H", "2i", 0.1623, 0.6499, 0.5778], ["H", "2i", 0.1978, 0.9735, 0.042], ["H", "2i", 0.3459, 0.5952, 0.4698], ["H", "2i", 0.3874, 0.8646, 0.9703], ["H", "2i", 0.421, 0.5784, 0.6333], ["H", "2i", 0.484, 0.6802, 0.1795], ["H", "2i", 0.4671, 0.0588, 0.6822], ["O", "2i", 0.0611, 0.1173, 0.6304], ["O", "2i", 0.0861, 0.8766, 0.8439], ["O", "2i", 0.2387, 0.2976, 0.4301], ["O", "2i", 0.2851, 0.0887, 0.8622], ["O", "2i", 0.4406, 0.7902, 0.6109], ["Br", "2i", 0.3247, 0.3652, 0.0899]], "relaxed_in": "r²SCAN+rVV10", "starting_structure": "a measured one from the Crystallography Open Database"}, "ground_state": {"method": "r²SCAN+rVV10", "program": "our DFT code", "energy_above_hull_meV_per_atom": 271, "magnetic_order": "none"}, "notes_on_the_results": {"notes": ["The remaining notes are on the crystal's structure and ground state.", "Its volume ends 7% smaller than in the measured structure from which it began. The calculation leaves out thermal and zero-point expansion."]}, "run_times": {"this_property": ["Our DFT code, r²SCAN+rVV10 single point with Bader charges (60 atoms, 72 k-points): 51 s on 16 vCPUs (Intel Xeon)."]}}